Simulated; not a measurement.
{"formula": "TiPdZnAl", "space_group": "F-43m", "property": "orbital make-up of the electronic states", "method": {"name": "r²SCAN, with Löwdin's projections of the states", "program": "our DFT code", "known_error": "In our tests on 61 crystals, our DFT code and VASP agreed within 0.05 eV on a centre and 1 point on a share nine times in ten, but another choice of orbitals often changes a share by 10 to 60% of itself, and typically moves a centre by 0.1 eV, or by 0.3 for an early metal's d and 0.7 for a metal's p."}, "notes": ["Our DFT code projects the states on free atoms' orbitals, made orthogonal by Löwdin's method, and our own script averages over energy, so counts and shares are approximate.", "A shell's centre is the mean energy of the middle 80% of its filled states, over all its element's atoms, and its marks are the means around their 10% and 90% points. Its count includes its share of the bonds, so a formally empty shell has one too.", "In our tests against measurement (in arXiv:1505.05245 and arXiv:2007.11150), r²SCAN put the d states of Zn and Cd 1.6 to 3.2 eV too high.", "Energies are from the Fermi level, and states are counted down to −12 eV, or −17 for Ti 3d, Zn 3d and Al 3p. A shell may have gaps between its marks, so its centre is a mean and needn't be a level. Weight in a distant band can pull a mark far out, and the centre too.", "Densities of states are of both spins, and are converged to about 5%, except beside narrow peaks and in dips. Those at the Fermi level are averaged over about 0.1 eV, so beside a steep edge they take in its tail.", "The rest of the states lies in shells that aren't named, such as most elements' outer s, or in no orbital, as between the atoms. Most metals' empty p shells aren't projected on, so their neighbours' counts and shares take in part of that weight."], "structure": {"cell": {"a": 6.191}, "sites": [["Ti", "4a", 0, 0, 0], ["Pd", "4c", 0.25, 0.25, 0.25], ["Zn", "4d", 0.75, 0.75, 0.75], ["Al", "4b", 0.5, 0.5, 0.5]], "relaxed_in": "r²SCAN", "starting_structure": "a calculated one from the Alexandria database"}, "values": {"filled_shells": {"Ti 3d": {"electrons_per_atom": 3.0, "centre_eV": -2.31, "lower_mark_eV": -5.8, "upper_mark_eV": -0.5}, "Pd 4d": {"electrons_per_atom": 9.3, "centre_eV": -4.36, "lower_mark_eV": -5.6, "upper_mark_eV": -2.7}, "Zn 3d": {"electrons_per_atom": 9.9, "centre_eV": -8.18, "lower_mark_eV": -8.4, "upper_mark_eV": -7.9}, "Al 3p": {"electrons_per_atom": 2.9, "centre_eV": -3.81, "lower_mark_eV": -7.4, "upper_mark_eV": -1.2}}, "states_at_the_fermi_level_per_eV_per_atom": 0.45, "mean_states_per_eV_per_atom_in_ranges_from_the_fermi_level": {"−1.5 to 0 eV": 0.39, "−0.3 to 0 eV": 0.34, "0 to 0.3 eV": 0.57, "0 to 1.5 eV": 0.96}, "shares_at_the_fermi_level_percent": {"Ti 3d": 59, "Pd 4d": 13, "Al 3p": 11, "the rest": 17}, "states_at_the_fermi_level_per_eV_per_atom_of_its_element": {"Ti 3d": 1.08, "Pd 4d": 0.23, "Zn 3d": 0.009, "Al 3p": 0.2}}, "ground_state": {"method": "r²SCAN", "program": "our DFT code", "energy_above_hull_meV_per_atom": 71, "magnetic_order": "none"}, "notes_on_the_results": {"notes": ["Within 1.5 eV of the Fermi level the density of states, per eV and atom and averaged over about 0.1 eV, is highest (2.43) at +0.65 eV. It stays above half of that from +0.43 to +0.78 eV. Within 1.5 eV of the Fermi level it is lowest (0.18) at −0.65 eV."]}, "run_times": {"this_property": ["Our DFT code, r²SCAN single point with density of states (4 atoms, 10×10×10 k-mesh, 18×18×18 k-mesh for the density of states): 15 s on 4 vCPUs (AMD EPYC)."]}}